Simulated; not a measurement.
{"molecule": "SnMe3(SiMe3)", "what": "The cross section and rate for the ionisation of trimethyl(trimethylsilyl)tin by electrons, with its polarisability, in the gas", "formula": "C6H18SiSn", "ligands": {"Me": "methyl", "SiMe3": "trimethylsilyl"}, "about": "Each species is calculated as one molecule in vacuum, in its lowest form found. Molecules are chosen to fill series, and some have never been made.", "series": ["The ions of MMe3(SiMe3), in the gas", "The ions of Sn(SiMe3)X3, in the gas", "The ions of SnMe3X, in the gas"], "method": {"structure": "The lowest form found of the neutral, a singlet, from starts that the learned potential OrbMol-v2 proposed. It was relaxed in ωB97X-D3(BJ), in PySCF.", "cross_section": "The binary-encounter-Bethe (BEB) model of Kim and Rudd (Phys. Rev. A 50, 3954), a formula with no fitted constant, on the binding and kinetic energies of Hartree–Fock orbitals from PySCF 2.15.1. Those are in def2-TZVP. The level with the largest share (94%) of the orbital that ωB97X-D3(BJ)'s ion lacks is moved to ωB97M-V's vertical ionisation energy, as is any that lies above that, and the others keep Hartree–Fock's energies, which are often too deep. The rates depend strongly on those levels, so they're rougher than the peak. It's the total over all the ions that a collision gives, but leaves out excitation followed by autoionisation. Orbitals of like energies are listed together. Atoms beyond Ne have that basis uncontracted, and SBKJC core potentials, after Huo and Kim (Chem. Phys. Lett. 319, 576). Ionisation from those cores is left out.", "on_G₀W₀'s_levels": "The same sum, on ωB97X-D3(BJ)'s orbitals in that basis, with their binding energies from PySCF's G₀W₀ (density-fitted, by analytic continuation), and with no level moved. Each estimates a band of the photoelectron spectrum, without spin–orbit coupling, though beyond about 20 eV a real band often breaks up into satellites. Levels that DFT puts deeper than 40 eV only keep DFT's energies, and are marked so. A level's make-up is Löwdin's, in the free atoms' orbitals.", "dipole_and_polarisability": "ωB97M-V without its VV10 term, in PySCF, with all electrons in x2c-TZVPPall and diffuse functions. The polarisability is the electronic part alone, from the dipole in small static fields."}, "checks_against_measurements": ["On 13 measured peak cross sections of main-group molecules (etchants, CO2 and halides of Si, Ga, Ge and Sn), BEB on Hartree–Fock's levels is off by a mean of 1.54 Å² (20.6%), and it misses the limits that were set beforehand (20% in values, 50% in their differences, and 85% of those with the right sign). Its mean signed error is -9.8%, and its largest is 3.71 Å². Its differences between related molecules are 38% off, and 10 of the 11 that are clearly not zero have the right sign. On those 13, BEB on G₀W₀'s levels is off by 22.7%, and misses the limits too. On 7 more (alcohols, oxides of nitrogen and C2H2), which are too few to judge, the two are off by 12.5% and 20.6%, or 16.1% and 19.5% with a rough value for SiMe4.", "The rates, and the cross sections away from the peak, aren't checked.", "On 240 measured photoelectron bands up to 20 eV, of 50 small closed-shell molecules with no metal (matched in order), G₀W₀ is off by a mean of 0.24 eV (1.6%) and at most 1.0 eV, which passes the limit of 3% that was set beforehand. On 58 measured first bands of closed shells, many with heavy atoms, G₀W₀ is off by a mean of 0.15 eV (1.3%) and at most 0.5 eV, which passes the limit of 3% that was set beforehand. Radicals' aren't checked.", "On 16 measured polarisabilities (of hydrides, halides, three metallocenes and OsO4), ωB97M-V is off by a mean of 0.31 Å³ (3.6%), which passes the limit of 6% that was set beforehand, as do its trends. It had no case like this one, so this counts as unchecked."], "vertical_ionisation_energy_eV": {"ωB97M-V": 8.41, "PBE0-D3(BJ)": 8.2, "r²SCAN-D4": 8.08, "B2GP-PLYP-D3(BJ)": 8.35}, "Hartree–Fock_orbitals_[binding_eV,kinetic_eV,electrons]": [[9.1, 20.1, 2, "moved to the ionisation energy"], [10.4, 25.6, 4], [11.8, 28.0, 4], [14.4, 26.0, 8], [14.8, 24.7, 10], [15.2, 21.5, 2], [15.3, 23.8, 4], [15.8, 20.5, 2], [17.6, 16.1, 2], [24.8, 32.8, 8], [25.3, 29.7, 2], [26.3, 28.1, 2], [304.8, 435.9, 12]], "BEB_cross_section_Å²": {"10 eV": 0.422, "12 eV": 1.4, "15 eV": 3.57, "20 eV": 9.7, "30 eV": 17.9, "50 eV": 24.2, "70 eV": 25.1, "100 eV": 23.9, "200 eV": 18.4, "500 eV": 10.5, "1000 eV": 6.3}, "its_peak": {"eV": 68, "Å²": 25.1}, "BEB_rate_coefficient_for_Maxwellian_electrons_m³_per_s": {"kT = 2 eV": {"value": 7.8e-16, "with_the_methods'_highest_and_lowest_ionisation_energies": [7.8e-16, 9e-16]}, "kT = 3 eV": {"value": 5.7e-15, "with_the_methods'_highest_and_lowest_ionisation_energies": [5.7e-15, 6.2e-15]}, "kT = 5 eV": {"value": 3.5e-14, "with_the_methods'_highest_and_lowest_ionisation_energies": [3.5e-14, 3.7e-14]}, "kT = 10 eV": {"value": 1.8e-13, "with_the_methods'_highest_and_lowest_ionisation_energies": [1.8e-13, 1.8e-13]}}, "on_G₀W₀'s_levels": {"G₀W₀_levels_[binding_eV,kinetic_eV,electrons,make-up]": [[8.7, 21.0, 2, "29% Si 3p, 27% C 2p"], [9.8, 26.6, 4, "72% C 2p"], [11.0, 28.4, 4, "68% C 2p"], [13.5, 26.6, 8, "59% C 2p, 38% H 1s"], [13.8, 25.2, 10, "59% C 2p, 37% H 1s"], [14.3, 23.4, 6, "59% C 2p, 31% H 1s"], [14.7, 20.3, 2, "57% C 2p"], [16.0, 16.4, 2, "40% C 2p, 20% Si 3s"], [21.6, 33.6, 4, "52% C 2s, 40% H 1s"], [22.0, 33.8, 4, "51% C 2s, 37% H 1s"], [22.1, 29.9, 2, "50% C 2s, 36% H 1s"], [22.9, 27.9, 2, "48% C 2s, 32% H 1s"], [278.9, 435.5, 12, "99% C 1s", "DFT's"]], "BEB_cross_section_Å²": {"10 eV": 0.345, "12 eV": 1.66, "15 eV": 4.71, "20 eV": 11.6, "30 eV": 20.8, "50 eV": 27.2, "70 eV": 27.9, "100 eV": 26.4, "200 eV": 20.1, "500 eV": 11.4, "1000 eV": 6.83}, "its_peak": {"eV": 66, "Å²": 28.0}, "BEB_rate_coefficient_for_Maxwellian_electrons_m³_per_s": {"kT = 2 eV": 8.9e-16, "kT = 3 eV": 6.8e-15, "kT = 5 eV": 4.2e-14, "kT = 10 eV": 2.1e-13}, "agreement": "Its first level, at 8.74 eV, is 4% above ωB97M-V's vertical ionisation energy without its spin–orbit shift. Its peak is 11% above that on Hartree–Fock's levels, and its rate at kT = 3 eV is 19% above theirs."}, "in_ωB97M-V": {"dipole_moment_D": 0.79, "mean_polarisability_Å³": 21.9}, "atoms_in_ωB97X-D3(BJ)_Å": "Sn 0.000 0.000 0.000; C 1.253 0.566 -1.643; H 0.650 0.833 -2.523; H 1.918 -0.266 -1.920; H 1.877 1.433 -1.378; C 1.288 -0.589 1.608; H 1.918 0.252 1.935; H 0.701 -0.934 2.472; H 1.947 -1.410 1.287; C -1.095 -1.739 -0.606; H -1.726 -2.112 0.215; H -0.402 -2.542 -0.901; H -1.746 -1.512 -1.464; C -0.557 3.468 0.896; Si -1.549 1.886 0.685; C -2.386 1.453 2.311; C -2.854 2.140 -0.642; H -1.209 4.307 1.192; H -0.052 3.747 -0.043; H 0.217 3.352 1.671; H -1.643 1.296 3.109; H -2.979 0.529 2.218; H -3.065 2.259 2.633; H -2.394 2.399 -1.608; H -3.452 1.225 -0.789; H -3.545 2.954 -0.367", "run_times": ["ωB97X-D3(BJ) relaxations of a neutral species, with its vibrations, and its single points in four functionals and with spin–orbit coupling, and its ions at that structure, its Hartree–Fock orbitals and its dipole in small fields, in PySCF (26 atoms): 1,426 s on 8 vCPUs (AMD EPYC).", "ωB97X-D3(BJ) single points of a neutral and its cation, with the neutral's Hartree–Fock orbitals and G0W0 levels, in PySCF (26 atoms): 318 s on 8 vCPUs (AMD EPYC)."]}